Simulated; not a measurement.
{"material": "amorphous Hf₆₁Zr₂₁La₁₈ oxide", "family": "amorphous high-κ oxides", "design": {"base": "Hf", "second": "Zr", "second_percent": 21, "third": "La", "third_percent": 18, "fourth": null, "fourth_percent": 0, "nitrogen": 0}, "nominal_atomic_percent": {"Hf": 20.96, "La": 6.19, "O": 65.64, "Zr": 7.22}, "method": "One cell of this glass, which learned potentials quenched from the melt and DFT then relaxed. One cell's values scatter about the glass's. Springs kept the hot anions from pairing. So fast a quench leaves more disorder than a real glass has, and the composition may really crystallise or unmix. VASP then calculated the cells in r²SCAN+rVV10 at one k-point, without spin. A cell counts as relaxed if no force is over 0.15 eV/Å. A learned potential proposes how the ions follow a strain or a field, and directions in which it slides are pinned. That can leave one cell's modulus a fifth too high. The moduli are Voigt's averages, an upper bound. Neighbours are counted within 1.32 times the cation's usual distance to its three nearest anions, and their means are over the cations. The mean bond length averages each kind of bond's median. The formation energy is from the elements' crystals and molecules, whose runs had their own cutoff and k-meshes, with no correction. The electrons' responses are plain r²SCAN's. The spectrum is of independent electrons on a finer mesh, with the empty bands raised by HSE06's shift. Tauc's line is fitted where α is 30,000 to 200,000 per cm, and no gap is given where it ends well below the cells' lowest transitions. The index is at 633 nm, from ε∞ in a finite field, with that spectrum's dispersion.", "check_against_measurements": {"summary": "Against measurements on dense films and bulk glasses of oxides and oxynitrides, this method's mean error, and its root-mean-square error in a change, were: density 1% low and 5% (45 cases); Young's modulus 18% low and 21% (29 cases); index 1% high and 3% (34 cases); dielectric constant κ 3% low and 37% (76 cases); Tauc gap 13% low and 23% (31 cases, and 1 with no value). Over amorphous materials of all sorts, they were 1% high and 2% for 50 bond lengths, and 1% high and 13% for 53 coordination numbers. No formation energy or thermal conductivity was compared.", "properties": {"density": {"bar": "met", "least_change_taken_as_resolved": "12%"}, "Young's modulus": {"bar": "missed, with an error in a change of 21% (23% among films), against a bar of 11% and 64% for predicting no change", "least_change_taken_as_resolved": "26%"}, "refractive index": {"bar": "missed, with an error in a change of 4.1% among films, against a bar of 3.5% and 19% for predicting no change", "least_change_taken_as_resolved": "7%"}, "dielectric constant κ": {"bar": "missed, with an error in a change of 37% (45% among films), against a bar of 15% and 90% for predicting no change", "least_change_taken_as_resolved": "57%"}, "Tauc gap": {"bar": "missed, with an error in a change of 23%, against a bar of 9% and 39% for predicting no change", "least_change_taken_as_resolved": "26%"}, "mean bond length": {"bar": "missed, with an error in a change of 2.7% among films, against a bar of 2% and 22% for predicting no change", "least_change_taken_as_resolved": "4%"}, "mean coordination number": {"bar": "missed, with an error in a change of 13% (15% among films), against a bar of 10% and 69% for predicting no change", "least_change_taken_as_resolved": "17%"}}}, "atoms_in_the_cell": {"Hf": 20, "La": 6, "O": 63, "Zr": 7}, "density_g_per_cm3": 8.018, "youngs_modulus_gpa": 119.224, "mean_coordination": 6.545, "mean_bond_length_angstrom": 2.199, "formation_energy_ev_per_atom": -3.705, "bulk_modulus_gpa": 94.296, "shear_modulus_gpa": 46.237, "failures": [], "structure_from_the_learned_potential": {"cubic_cell_side_angstrom": 10.871, "positions_angstrom": {"Hf": [[3.907, 8.718, 1.573], [6.25, 5.449, 1.956], [8.86, 8.059, 10.747], [6.711, 10.61, 10.859], [3.521, 0.567, 9.138], [0.694, 3.923, 4.752], [7.12, 8.612, 5.174], [1.084, 1.958, 7.338], [3.903, 9.056, 6.064], [9.198, 0.802, 5.572], [10.005, 5.663, 1.977], [1.142, 7.168, 10.188], [7.356, 5.66, 9.591], [9.551, 9.396, 2.785], [3.775, 1.66, 1.558], [6.663, 10.575, 7.645], [1.291, 10.383, 0.38], [10.357, 4.209, 9.636], [2.962, 5.78, 2.524], [5.492, 5.62, 5.672]], "La": [[9.722, 0.279, 9.09], [4.553, 7.625, 9.052], [6.609, 2.992, 7.643], [5.867, 0.375, 3.766], [1.718, 10.852, 3.976], [9.244, 6.051, 6.666]], "O": [[7.288, 4.287, 5.809], [2.193, 5.341, 4.518], [10.063, 8.179, 4.351], [4.623, 6.663, 1.417], [3.975, 6.832, 6.483], [3.84, 2.33, 10.411], [2.927, 7.724, 3.089], [3.661, 0.048, 5.385], [2.221, 5.891, 0.503], [8.573, 4.394, 8.596], [10.823, 0.436, 6.786], [6.559, 3.508, 2.729], [1.777, 2.121, 5.234], [3.427, 5.035, 8.847], [8.135, 5.398, 2.735], [9.397, 3.862, 0.553], [7.272, 6.723, 5.528], [7.7, 9.709, 9.251], [4.683, 3.884, 6.258], [0.665, 5.586, 8.826], [8.575, 7.109, 8.907], [0.676, 9.624, 2.149], [2.445, 8.524, 0.221], [10.512, 0.692, 0.376], [5.079, 5.61, 3.736], [3.808, 9.727, 8.033], [5.271, 8.921, 4.527], [10.157, 0.13, 3.962], [7.907, 1.435, 10.438], [9.921, 2.712, 5.322], [0.847, 6.413, 2.614], [10.541, 2.517, 8.62], [5.643, 0.546, 9.222], [1.744, 1.335, 1.832], [8.107, 1.22, 7.536], [1.022, 3.371, 10.755], [2.038, 8.869, 5.33], [0.615, 6.661, 6.327], [5.932, 8.809, 6.969], [3.076, 1.9, 7.642], [1.195, 3.996, 6.816], [9.906, 5.116, 4.578], [6.04, 5.775, 8.19], [6.531, 4.313, 0.167], [3.891, 10.483, 2.569], [2.319, 7.439, 8.582], [7.595, 1.711, 4.695], [7.663, 9.62, 3.532], [8.359, 9.769, 0.913], [8.152, 9.944, 6.243], [1.458, 0.426, 9.202], [10.779, 8.879, 10.251], [9.417, 7.615, 1.805], [7.245, 6.809, 0.391], [3.291, 0.011, 0.217], [4.133, 2.044, 3.629], [5.39, 9.077, 0.205], [8.958, 2.314, 2.433], [0.438, 3.831, 2.731], [10.213, 6.187, 10.851], [3.573, 3.889, 1.616], [5.61, 1.172, 6.509], [5.93, 1.144, 1.378]], "Zr": [[3.87, 2.106, 5.656], [2.888, 4.115, 10.526], [1.022, 7.362, 4.462], [7.505, 2.688, 1.052], [2.22, 5.745, 7.31], [8.247, 3.585, 4.137], [10.799, 2.377, 1.428]]}}, "structure_relaxed_by_dft": {"cubic_cell_side_angstrom": 10.781, "positions_angstrom": {"Hf": [[4.021, 8.505, 1.876], [5.726, 5.001, 2.148], [8.726, 8.063, 10.432], [6.62, 10.555, 10.734], [3.571, 0.567, 9.007], [0.692, 3.858, 4.772], [7.158, 8.442, 4.793], [1.073, 1.951, 7.349], [3.939, 8.855, 5.856], [9.182, 0.761, 5.596], [9.562, 5.811, 2.039], [1.133, 7.167, 10.219], [7.237, 5.623, 9.478], [9.435, 9.473, 2.581], [3.847, 1.632, 1.503], [6.583, 10.347, 7.451], [1.407, 10.319, 0.415], [10.285, 4.244, 9.644], [2.662, 5.557, 2.622], [5.463, 5.528, 5.836]], "La": [[9.663, 0.311, 9.146], [4.451, 7.606, 9.216], [6.572, 2.814, 7.812], [5.856, 0.452, 3.76], [1.768, 0.016, 3.942], [9.042, 5.891, 6.641]], "O": [[7.239, 4.163, 5.895], [1.964, 5.489, 4.689], [9.642, 8.079, 4.18], [4.583, 6.534, 1.511], [3.892, 6.785, 6.456], [3.89, 2.365, 10.259], [2.736, 7.512, 3.113], [3.725, 10.769, 5.319], [2.177, 5.797, 0.587], [8.515, 4.298, 8.603], [10.76, 0.391, 6.831], [6.484, 3.123, 2.808], [1.753, 2.079, 5.272], [3.452, 5.194, 8.805], [7.684, 5.285, 2.66], [9.424, 3.972, 0.711], [7.204, 6.563, 5.327], [7.578, 9.53, 9.089], [4.664, 3.791, 6.368], [0.728, 5.564, 8.851], [8.603, 6.969, 8.645], [0.687, 9.466, 2.156], [2.55, 8.432, 0.358], [10.523, 0.795, 0.506], [4.785, 5.321, 3.91], [4.098, 9.622, 7.91], [5.186, 8.635, 4.122], [10.105, 0.118, 3.935], [7.854, 1.546, 10.314], [9.848, 2.749, 5.465], [0.621, 6.324, 2.574], [10.471, 2.526, 8.642], [5.689, 0.617, 9.071], [1.838, 1.242, 1.791], [8.064, 1.067, 7.476], [1.097, 3.373, 10.689], [1.981, 8.78, 5.257], [0.395, 6.71, 6.296], [5.948, 8.666, 6.508], [3.075, 1.914, 7.594], [1.205, 4.018, 6.81], [9.779, 4.944, 4.16], [6.013, 5.741, 7.992], [6.549, 4.272, 0.182], [3.825, 10.415, 2.529], [2.226, 7.523, 8.566], [7.618, 1.628, 4.676], [7.509, 9.665, 3.212], [8.417, 9.877, 0.684], [8.017, 9.849, 5.948], [1.502, 0.415, 9.141], [10.743, 8.888, 10.182], [8.996, 7.662, 1.689], [6.967, 7.102, 10.7], [3.363, 0.071, 0.134], [4.024, 2.058, 3.593], [5.319, 9.081, 0.341], [9.104, 2.429, 2.525], [1.249, 3.691, 2.829], [10.021, 6.254, 10.753], [3.868, 3.939, 1.553], [5.611, 1.154, 6.41], [5.91, 1.125, 1.335]], "Zr": [[3.868, 2.095, 5.632], [2.96, 4.154, 10.382], [0.814, 7.376, 4.389], [7.608, 2.727, 1.085], [2.086, 5.87, 7.217], [8.129, 3.513, 4.168], [0.159, 2.471, 1.525]]}}, "run_times": ["melt and quench on the learned potential PET-MAD-S 1.6 (with VASP's single points, to correct its pressure), 6 runs (96 to 102 atoms): 8,803 to 19,166 s each on 4 vCPUs (AMD EPYC).", "r²SCAN+rVV10 relaxation in VASP, 6 runs (96 to 102 atoms): 482 to 1,611 s each on 16 vCPUs (AMD EPYC, Intel Xeon).", "r²SCAN response to a field in VASP, 4 runs (99 to 102 atoms): 1,453 to 4,541 s each on 16 vCPUs (AMD EPYC, Intel Xeon).", "r²SCAN+rVV10 force constants in VASP, 4 runs (99 to 102 atoms): 675 to 1,550 s each on 16 vCPUs (AMD EPYC, Intel Xeon).", "r²SCAN+rVV10 elastic constants in VASP, 6 runs (96 to 102 atoms): 1,428 to 2,042 s each on 16 vCPUs (AMD EPYC, Intel Xeon).", "HSE06 levels in VASP, 4 runs (99 to 102 atoms): 237 to 501 s each on 16 vCPUs (AMD EPYC, Intel Xeon).", "r²SCAN optical spectrum in VASP, 4 runs (99 to 102 atoms): 727 to 1,481 s each on 16 vCPUs (AMD EPYC)."]}